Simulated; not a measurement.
{"formula": "CaMoO4", "space_group": "I4_1/a", "property": "Seebeck coefficient against doping and temperature", "of": {"carriers": "holes"}, "method": {"name": "Boltzmann equation at a constant relaxation time, on HSE06's bands with spin–orbit coupling, as our own script fitted them to its levels and r²SCAN's", "program": "The DFT code and BoltzTraP2 26.3.1", "known_error": "In our only tests with gaps over 1 eV in r²SCAN, on three oxides and TiCoSb, whose gaps reach 2.2 eV, it fell short of all 14 measured coefficients, typically by a third."}, "notes": ["BoltzTraP2 interpolated the bands from 77 k-points that symmetry leaves distinct, and misses further points near the edges by about 2 meV.", "Each mass is that of one parabolic band with as many holes and the same conductivity or Seebeck coefficient.", "The values without an axis are for grains of all orientations side by side.", "While one sign of carrier conducts, the coefficient depends on how the relaxation time changes with energy, and not on its length. The second set of values has scattering in proportion to the density of states, which in doped crystals missed measurements by more, nearly always falling short, and sometimes had the wrong sign.", "Doping only moves the Fermi level in the static crystal's bands, which is crude at 10²¹ per cm³. Phonon drag and polarons are left out, and whether the crystal can be so doped or so heated isn't calculated.", "The remaining notes are on the crystal's structure and ground state.", "In a wide-gap oxide of Ti, V, Nb, Ta, Mo or W, the gap in r²SCAN is typically 0 to 15% below the measured edge of absorption, by our tests."], "caution": "Some of these results are doubtful; see the notes after them.", "structure": {"origin_choice": 2, "cell": {"a": 5.226, "c": 11.383}, "sites": [["Ca", "4a", 0, 0.25, 0.125], ["Mo", "4b", 0, 0.25, 0.625], ["O", "16f", 0.1506, 0.0075, 0.7097]], "relaxed_in": "r²SCAN", "starting_structure": "a measured one from the Crystallography Open Database"}, "values": {"net_doping_per_cm3": [1e+18, 1e+19, 1e+20, 1e+21], "seebeck_coefficient_microvolt_per_K": {"300 K": [737, 539, 344, 166], "600 K": [815, 616, 418, 222], "900 K": [849, 651, 452, 254]}, "seebeck_coefficient_with_scattering_by_density_of_states_microvolt_per_K": {"300 K": [641, 443, 254, 113], "600 K": [761, 562, 366, 180], "900 K": [809, 611, 413, 218]}, "seebeck_coefficient_by_axis_microvolt_per_K": {"a": {"300 K": [739, 541, 346, 166], "600 K": [814, 616, 418, 221], "900 K": [846, 648, 449, 251]}, "c": {"300 K": [710, 512, 319, 152], "600 K": [822, 624, 427, 238], "900 K": [888, 690, 492, 299]}}, "conductivity_over_relaxation_time_1e18_per_ohm_m_s": {"300 K": [0.009, 0.09, 0.89, 8.2], "600 K": [0.0072, 0.072, 0.72, 6.9], "900 K": [0.0058, 0.058, 0.58, 5.5]}, "conductivity_over_relaxation_time_by_axis_1e18_per_ohm_m_s": {"a": {"300 K": [0.013, 0.13, 1.2, 12], "600 K": [0.01, 0.1, 1.0, 9.6], "900 K": [0.008, 0.08, 0.8, 7.7]}, "c": {"300 K": [0.002, 0.02, 0.19, 1.6], "600 K": [0.0014, 0.014, 0.14, 1.3], "900 K": [0.0013, 0.013, 0.13, 1.3]}}, "fermi_level_below_the_valence_band_top_eV": {"300 K": [-0.15, -0.09, -0.03, 0.05], "600 K": [-0.36, -0.25, -0.13, 0.0], "900 K": [-0.6, -0.42, -0.25, -0.06]}, "conductivity_mass_in_electron_masses": {"300 K": [3.1, 3.1, 3.2, 3.4], "600 K": [3.9, 3.9, 3.9, 4.1], "900 K": [4.9, 4.9, 4.9, 5.1]}, "seebeck_mass_in_electron_masses": {"300 K": [6.6, 6.6, 6.7, 7.1], "600 K": [6.0, 6.0, 6.0, 5.8], "900 K": [5.2, 5.2, 5.2, 5.1]}, "highest_power_factor_over_relaxation_time_1e10_W_per_m_K2_s": {"300 K": 23, "600 K": 34, "900 K": 36}, "doping_at_that_power_factor_per_cm3": {"300 K": 1e+21, "600 K": 1e+21, "900 K": 1e+21}, "seebeck_coefficient_at_that_power_factor_microvolt_per_K": {"300 K": 166, "600 K": 222, "900 K": 254}, "gap_of_these_bands_eV": 4.88}, "ground_state": {"method": "r²SCAN", "program": "dft", "energy_above_hull_meV_per_atom": 0, "magnetic_order": "none"}, "notes_on_the_results": {"notes": ["The bands are r²SCAN's, corrected by a fit to HSE06's own levels at 40 k-points. Near the edges the fit misses a point that is left out of it by about 2 meV, on average.", "The bands have a gap of 4.88 eV, against a gap of 3.80 eV in r²SCAN with spin–orbit coupling.", "Within 0.3 eV of their top, the valence bands have maxima at Γ (one valley, shared by 2 bands) and at a point near k = (0, 0, 0.43) (2 valleys, 0.22 eV lower). Here k is in the reciprocal axes of the conventional cell. Valleys with a barrier of under 15 meV between them count as one.", "The highest power factor is sought among the dopings of 10¹⁷ to 10²¹ per cm³ that give the coefficient the carriers' own sign, and leave the Fermi level within 0.5 eV of the gap. At 300, 600 and 900 K it is still rising at one of those limits.", "The remaining notes are on the crystal's structure and ground state.", "Learned potentials relaxed some other structures of this formula and put them higher, and DFT didn't calculate them, so one may still be lower."]}, "run_times": {"this_property": ["r²SCAN+SOC single point with band energies, 3 runs (12 atoms, 75 k-points): from 7 s (bands at 8 k-points) to 17 s (bands at 69 k-points) on 16 vCPUs (AMD EPYC), summing to 37 s.", "Gaussian-process model of a hybrid's correction to the bands, 3 runs: 1 s each on 4 vCPUs (Intel Xeon), summing to 3 s.", "HSE06+SOC single point with band energies, 2 runs (12 atoms, 32 k-points, light settings): 3.4 min (bands at 18 k-points) and 4.9 min (bands at 14 k-points) on 16 vCPUs (AMD EPYC).", "BoltzTraP2, band interpolation and Boltzmann transport (12 atoms, 11 bands, 77 irreducible k-points): 6 s on 4 vCPUs (Intel Xeon).", "BoltzTraP2, band interpolation and search for valleys (12 atoms, 11 bands, 77 irreducible k-points): 2 s on 4 vCPUs (Intel Xeon).", "Together these used 2.4 vCPU-hours."]}}